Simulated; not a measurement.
{"material": "ZrO2 with Zn on 3.12% of the cation sites and compensating vacancies on 1.56% of the O sites, as a (001) film at +2% biaxial strain", "series": ["ZrO2 with 1 X on cation sites and 1 anion vacancy, in a cell of 32 formula units, as a (001) film at +2% strain: the element X changes", "ZrO2 with 1 Zn on cation sites and 1 anion vacancy, in a cell of 32 formula units, as a (001) film: the strain changes"], "method": "Plane-wave PAW DFT in our DFT code, with static nuclei, in a neutral periodic cell of 32 formula units, Zr31ZnO63. Structures were searched with the learned potential PET-MAD, which also proposed the steps, and relaxed on r²SCAN+rVV10's forces at the k-point (¼, ¼, ¼). Values in r²SCAN, PBEsol and LDA are each relaxed again in that functional, on its own lattice, and HSE06's are single points on the r²SCAN+rVV10 structures. Energies, gaps and charges are taken on four k-points that include Γ, after a search for lower electronic states, which also tries spin in the main method, and in the others if the gap is narrow. A gap is between the last filled and the first empty level there, a defect's included. The smooth cutoff is centred at 570 eV, or 510 eV in HSE06. The film is a bulk cell with no surfaces, whose plane is held at this strain from the same composition's stress-free polar phase (positive is tensile). It can stretch and shear out of that plane. The polar phase's long axis is a, its polar and spacer layers alternate along b, and its polar axis is c. Space groups are those of the pure oxides. Each phase was tested for a plateau by relaxing its atoms further, towards 0.001 eV/Å, and then its cell if they moved, and any fall of over 0.5 meV per formula unit was kept. The cations are in one fixed quasi-random arrangement. Coordinations are Hoppe's effective ones, with their weighted bond lengths. PET-MAD tried each compensating vacancy or guest anion on each site in turn, separately in each stress-free phase. The search for the tetragonal phase leans against forms in which Hf and Zr lose their eighth bond, and of two searches for a sevenfold phase, one that keeps it whole is preferred to one that half collapses. Each rival phase is clamped to the same plane, in the lowest of the orientations that fit it best. The polar phase has the film's named orientation, and is listed again in its own lowest one, which is the fair match for its rivals. Lattices are in the first one's axes. The orientations that are tried follow the pure phase's shape and symmetry, so with dopants or vacancies an untried one can lie lower. The other methods keep the main one's orientations, which needn't be their lowest, as the functionals differ in how far they favour a denser one. A phase that wasn't found may last in an orientation that fits less well. Two cells' levels are lined up by the mean electrostatic potential at their O atoms. There is no vibrational, surface or interface energy.", "known_errors": ["The checks against measurements give mean differences, for r²SCAN+rVV10 unless another method is named. Our marks were set beforehand. A value's is in brackets, and changes between compositions or stresses have to be within 50% of their size, with 80% going the right way.", "The polar phase's lattice constants, against measured ones of HfO2 with Ce, Y or Zr and of ZrO2: 0.6% off on 16 values (mark 1%). This met our marks.", "The HSE06 gap, against a film of Hf0.5Zr0.5O2: 6% too high on 1 value (mark 10%). This met our marks.", "The tetragonal phase's energy over the monoclinic's at 0 K, against the heats of that change in hot HfO2 and ZrO2: 28% too high on 2 values (mark 30%); the change is 98% off. This missed our marks.", "Whether the dopants with which one lab found a high remanent polarisation (Y, La, Sr, Ba, Nd, Sm and Er) favour polar over monoclinic HfO2, at 6.25%, more than those with a low one (Al, Ga, In, Mg, Co and Ni): 42 of 42 pairs go the right way. This met our marks. The order within either group wasn't tested.", "Which way HfO2's phases move with more Y, Sr, Ba, Mg or Ce, against experiment: 5 of 6 go the right way. This met our marks. The wrong one is Mg's.", "Other dopants weren't checked, nor the effects of vacancies or strain.", "VASP's r²SCAN+rVV10 differs by 6% on 23 energies (of 36 meV per formula unit on average).", "In undoped crystals, on 33 energies (of 47 meV per formula unit on average), the differences from the RPA are 6% for r²SCAN+rVV10, 33% for r²SCAN, 13% for PBEsol, 35% for LDA and 50% for HSE06.", "A doped cell's stress-free phases are searched twice, the second time harder. So a lower form may remain.", "Another quasi-random arrangement of the dopants changed 84 energies between phases by 24% on average, and 28 meV per formula unit at most."], "energy_over_the_polar_phase_meV_per_formula_unit": {"monoclinic (P2₁/c)": {"r²SCAN+rVV10": -64.5, "r²SCAN": -79.5, "PBEsol": -81.2, "LDA": -70.2, "HSE06": -96.7, "methods_agree_on_the_sign": "yes"}, "antipolar orthorhombic (Pbca)": {"r²SCAN+rVV10": -17.2, "r²SCAN": -9.9, "PBEsol": -14.4, "LDA": -18.6, "HSE06": -6.5, "methods_agree_on_the_sign": "yes"}, "best-oriented polar": {"r²SCAN+rVV10": -13.5, "r²SCAN": -13.2, "PBEsol": -12.6, "LDA": -12.5, "HSE06": -14.0, "methods_agree_on_the_sign": "yes"}}, "lowest_of_these": {"r²SCAN+rVV10": "monoclinic", "r²SCAN": "monoclinic", "PBEsol": "monoclinic", "LDA": "monoclinic", "HSE06": "monoclinic"}, "changes": {"from": "ZrO2 with Zn on 3.12% of the cation sites and compensating vacancies on 1.56% of the O sites, as a (001) film at 0% biaxial strain", "the monoclinic (P2₁/c) phase's energy over that of the polar phase in the film's named orientation, in meV per formula unit": {"r²SCAN+rVV10": -34.7, "r²SCAN": -36.9, "PBEsol": -35.3, "LDA": -35.9, "HSE06": -44.0, "methods_agree_on_the_sign": "yes"}, "the antipolar orthorhombic (Pbca) phase's energy over that of the polar phase in the film's named orientation, in meV per formula unit": {"r²SCAN+rVV10": -9.0, "r²SCAN": -6.2, "PBEsol": -8.6, "LDA": -10.4, "HSE06": -5.1, "methods_agree_on_the_sign": "yes"}, "the best-oriented polar phase's energy over that of the polar phase in the film's named orientation, in meV per formula unit": {"r²SCAN+rVV10": -13.5, "r²SCAN": -13.2, "PBEsol": -12.6, "LDA": -12.5, "HSE06": -14.0, "methods_agree_on_the_sign": "yes"}, "the polar phase's gap, in eV": {"r²SCAN+rVV10": -0.06, "r²SCAN": -0.04, "PBEsol": -0.04, "LDA": -0.06, "HSE06": -0.04, "methods_agree_on_the_sign": "yes"}, "the polar phase's last filled and first empty levels, in eV": {"HSE06": [0.0, -0.03]}}, "phases": {"polar orthorhombic (Pca2₁)": {"search": "PET-MAD relaxed 17 starts, of which 17 kept this phase, and r²SCAN+rVV10 refined 1.", "r²SCAN+rVV10": {"a_b_c_A": [5.369, 5.16, 5.037], "angles_deg": [90.0, 89.8, 90.0], "volume_per_cation_site_A3": 34.88, "by_element": {"Zn": {"coordination": 5.0, "bond_A": 2.083, "bader_charge_e": 1.36}, "Zr": {"coordination": 6.5, "bond_A": 2.151, "bader_charge_e": 2.69}, "O": {"coordination": 3.3, "bond_A": 2.15, "bader_charge_e": -1.34}}, "mean_anion_shifts_from_fluorite_A": {"tetragonal_along_a": 0.377, "polar_along_c": 0.244, "antipolar_along_c": 0.253}, "mean_stress_in_the_plane_GPa": 7.5, "rms_shift_from_the_pure_phase_A": 0.11}, "r²SCAN": {"a_b_c_A": [5.386, 5.171, 5.054], "angles_deg": [90.1, 89.7, 90.0]}, "PBEsol": {"a_b_c_A": [5.356, 5.15, 5.023], "angles_deg": [90.0, 89.8, 90.0]}, "LDA": {"a_b_c_A": [5.31, 5.114, 4.978], "angles_deg": [90.0, 89.8, 90.0]}, "gap_eV": {"r²SCAN+rVV10": 3.8, "r²SCAN": 3.89, "PBEsol": 3.44, "LDA": 3.38, "HSE06": 5.0}, "lowest_sites_found": [{"what": "anion vacancy", "bonded_sites": ["Zn", "Zr", "Zr"], "nearest_dopant_A": 2.1}]}, "monoclinic (P2₁/c)": {"search": "PET-MAD relaxed 20 starts, of which 20 kept this phase, and r²SCAN+rVV10 refined 2.", "r²SCAN+rVV10": {"a_b_c_A": [5.369, 5.16, 5.154], "angles_deg": [89.8, 99.6, 90.0], "volume_per_cation_site_A3": 35.19, "by_element": {"Zn": {"coordination": 5.3, "bond_A": 2.108, "bader_charge_e": 1.37}, "Zr": {"coordination": 6.6, "bond_A": 2.136, "bader_charge_e": 2.68}, "O": {"coordination": 3.4, "bond_A": 2.138, "bader_charge_e": -1.34}}, "mean_stress_in_the_plane_GPa": 0.1}, "r²SCAN": {"a_b_c_A": [5.386, 5.171, 5.167], "angles_deg": [89.8, 99.7, 90.0]}, "PBEsol": {"a_b_c_A": [5.356, 5.15, 5.147], "angles_deg": [89.8, 100.0, 90.0]}, "LDA": {"a_b_c_A": [5.31, 5.114, 5.109], "angles_deg": [89.8, 100.0, 90.0]}, "gap_eV": {"r²SCAN+rVV10": 4.19, "r²SCAN": 4.22, "PBEsol": 3.65, "LDA": 3.63, "HSE06": 5.28}, "last_filled_and_first_empty_levels'_shifts_from_the_polar_phase_eV": {"HSE06": [-0.04, 0.23]}, "lowest_sites_found": [{"what": "anion vacancy", "bonded_sites": ["Zn", "Zr", "Zr"], "nearest_dopant_A": 2.1}]}, "antipolar orthorhombic (Pbca)": {"search": "PET-MAD relaxed 18 starts, of which 18 kept this phase, and r²SCAN+rVV10 refined 1.", "r²SCAN+rVV10": {"a_b_c_A": [5.369, 5.16, 4.953], "angles_deg": [90.0, 89.6, 90.0], "volume_per_cation_site_A3": 34.3, "by_element": {"Zn": {"coordination": 5.7, "bond_A": 2.161, "bader_charge_e": 1.37}, "Zr": {"coordination": 6.7, "bond_A": 2.158, "bader_charge_e": 2.69}, "O": {"coordination": 3.4, "bond_A": 2.156, "bader_charge_e": -1.34}}, "mean_stress_in_the_plane_GPa": 6.6}, "r²SCAN": {"a_b_c_A": [5.386, 5.171, 4.966], "angles_deg": [90.0, 89.6, 90.0]}, "PBEsol": {"a_b_c_A": [5.356, 5.15, 4.941], "angles_deg": [90.0, 89.6, 90.0]}, "LDA": {"a_b_c_A": [5.31, 5.114, 4.904], "angles_deg": [90.0, 89.6, 90.0]}, "gap_eV": {"r²SCAN+rVV10": 3.96, "r²SCAN": 4.04, "PBEsol": 3.54, "LDA": 3.5, "HSE06": 5.13}, "last_filled_and_first_empty_levels'_shifts_from_the_polar_phase_eV": {"HSE06": [-0.13, 0.0]}, "lowest_sites_found": [{"what": "anion vacancy", "bonded_sites": ["Zn", "Zr", "Zr"], "nearest_dopant_A": 2.0}]}, "tetragonal (P4₂/nmc)": {"search": "PET-MAD relaxed 17 starts, of which 15 kept this phase, and r²SCAN+rVV10 refined 1.", "not_found": "In r²SCAN+rVV10 it relaxed to a structure nearer to the monoclinic phase. It ended 0.09 Å rms from the pure monoclinic phase, with 0 atoms over 0.7 Å from its sites, and 11% of the way to the tetragonal phase. That end lies at -61.9 meV per formula unit from the polar phase."}, "best-oriented polar": {"search": "PET-MAD relaxed 18 starts, of which 18 kept this phase, and r²SCAN+rVV10 refined 2.", "r²SCAN+rVV10": {"a_b_c_A": [5.369, 5.16, 5.003], "angles_deg": [90.0, 89.7, 90.0], "volume_per_cation_site_A3": 34.64, "by_element": {"Zn": {"coordination": 4.9, "bond_A": 2.082, "bader_charge_e": 1.36}, "Zr": {"coordination": 6.5, "bond_A": 2.149, "bader_charge_e": 2.69}, "O": {"coordination": 3.3, "bond_A": 2.147, "bader_charge_e": -1.34}}, "mean_stress_in_the_plane_GPa": 5.5}, "r²SCAN": {"a_b_c_A": [5.386, 5.171, 5.017], "angles_deg": [90.0, 89.7, 90.0]}, "PBEsol": {"a_b_c_A": [5.356, 5.15, 4.99], "angles_deg": [90.0, 89.7, 90.0]}, "LDA": {"a_b_c_A": [5.31, 5.114, 4.948], "angles_deg": [90.0, 89.7, 90.0]}, "gap_eV": {"r²SCAN+rVV10": 3.88, "r²SCAN": 3.95, "PBEsol": 3.5, "LDA": 3.45, "HSE06": 5.07}, "last_filled_and_first_empty_levels'_shifts_from_the_polar_phase_eV": {"HSE06": [-0.04, 0.02]}}, "non-polar orthorhombic (Pbcn)": {"not_found": "It wasn't found without stress, so it wasn't tried as a film."}}, "r²SCAN+rVV10_structure_of_the_polar_phase": {"cell_A": [[10.738, 0.0, 0.0], [0.0, 10.319, 0.0], [0.036, -0.008, 10.074]], "fractional_positions": {"Zn": "0.0393 0.0239 0.0241", "Zr": "0.0148 0.0067 0.4983; 0.9872 0.2390 0.2448; 0.9853 0.2399 0.7524; 0.0148 0.5095 0.0026; 0.0158 0.5015 0.4955; 0.9857 0.7439 0.2497; 0.9896 0.7336 0.7326; 0.2354 0.0070 0.2522; 0.2279 0.0071 0.7559; 0.2642 0.2437 0.9981; 0.2639 0.2409 0.5009; 0.2354 0.5087 0.2484; 0.2340 0.5059 0.7505; 0.2617 0.7471 0.9992; 0.2661 0.7442 0.5004; 0.5144 0.0091 0.9989; 0.5159 0.0092 0.4982; 0.4851 0.2431 0.2503; 0.4843 0.2414 0.7471; 0.5093 0.5043 0.0012; 0.5149 0.5069 0.5015; 0.4836 0.7422 0.2508; 0.4828 0.7441 0.7494; 0.7401 0.0089 0.2429; 0.7360 0.0101 0.7459; 0.7655 0.2428 0.9979; 0.7668 0.2424 0.4974; 0.7363 0.5030 0.2518; 0.7353 0.5073 0.7519; 0.7458 0.7389 0.0096; 0.7627 0.7438 0.4995", "O": "0.1475 0.1504 0.1354; 0.1112 0.1417 0.3789; 0.1378 0.1382 0.6273; 0.1143 0.1510 0.8785; 0.0682 0.4096 0.1756; 0.1831 0.4059 0.4247; 0.0688 0.4057 0.6736; 0.1830 0.4120 0.9281; 0.1373 0.6441 0.1239; 0.1110 0.6397 0.3742; 0.1375 0.6402 0.6229; 0.1044 0.6431 0.8728; 0.0713 0.9074 0.1894; 0.1846 0.9084 0.4311; 0.0654 0.9052 0.6759; 0.1669 0.9029 0.9260; 0.3922 0.1100 0.1243; 0.3621 0.1104 0.3750; 0.3890 0.1097 0.6235; 0.3595 0.1080 0.8748; 0.3217 0.3475 0.1745; 0.4324 0.3429 0.4278; 0.3178 0.3435 0.6766; 0.4312 0.3429 0.9233; 0.3867 0.6105 0.1252; 0.3609 0.6102 0.3751; 0.3884 0.6100 0.6250; 0.3558 0.6123 0.8749; 0.3209 0.8455 0.1743; 0.4319 0.8449 0.4251; 0.3159 0.8431 0.6788; 0.4299 0.8466 0.9244; 0.6406 0.1389 0.1220; 0.6132 0.1397 0.3715; 0.6381 0.1426 0.6219; 0.6067 0.1396 0.8729; 0.5694 0.4041 0.1750; 0.6810 0.4057 0.4257; 0.5690 0.4087 0.6784; 0.6827 0.4121 0.9276; 0.6327 0.6360 0.1304; 0.6100 0.6409 0.3780; 0.6402 0.6412 0.6286; 0.6032 0.6408 0.8794; 0.5749 0.8994 0.1678; 0.6838 0.9063 0.4208; 0.5689 0.9062 0.6727; 0.6916 0.9068 0.9225; 0.8921 0.1115 0.1157; 0.8634 0.1080 0.3694; 0.8891 0.1107 0.6193; 0.8506 0.1239 0.8624; 0.8200 0.3420 0.1757; 0.9311 0.3425 0.4212; 0.8173 0.3469 0.6711; 0.9278 0.3562 0.9195; 0.8835 0.6084 0.1224; 0.8589 0.6102 0.3738; 0.8890 0.6046 0.6217; 0.8582 0.6443 0.8724; 0.8244 0.8449 0.1654; 0.9321 0.8404 0.4280; 0.8232 0.8449 0.6772"}}, "run_times": ["one phase's search with PET-MAD, and its r²SCAN+rVV10 relaxations in our DFT code, 10 runs (95 atoms): 318 to 1,522 s each on 8 vCPUs (AMD EPYC).", "tighter r²SCAN+rVV10 relaxations of the phases in our DFT code, 5 runs (95 atoms): 47 to 82 s each on 8 vCPUs (AMD EPYC, AMD EPYC 9755).", "one phase's r²SCAN+rVV10 relaxations in our DFT code as a clamped film, with starts and steps from PET-MAD, 5 runs (95 atoms): 140 to 476 s each on 8 vCPUs (AMD EPYC, AMD EPYC 9755, Intel Xeon).", "r²SCAN+rVV10 single points in our DFT code, with a search for lower electronic states and Bader charges (95 atoms): 1,949 s on 8 vCPUs (AMD EPYC 9755).", "the phases, bands and saddle relaxed again in r²SCAN, in our DFT code, with steps from PET-MAD (95 atoms): 4,545 s on 8 vCPUs (AMD EPYC 9755).", "tighter r²SCAN relaxations of the phases in our DFT code (95 atoms): 226 s on 8 vCPUs (AMD EPYC 9755).", "r²SCAN single points in our DFT code, with a search for lower electronic states (95 atoms): 596 s on 8 vCPUs (AMD EPYC 9755).", "the phases, bands and saddle relaxed again in PBEsol, in our DFT code, with steps from PET-MAD (95 atoms): 1,306 s on 8 vCPUs (AMD EPYC 9755).", "tighter PBEsol relaxations of the phases in our DFT code (95 atoms): 228 s on 8 vCPUs (AMD EPYC 9755).", "PBEsol single points in our DFT code, with a search for lower electronic states (95 atoms): 158 s on 8 vCPUs (AMD EPYC 9755).", "the phases, bands and saddle relaxed again in LDA, in our DFT code, with steps from PET-MAD (95 atoms): 5,675 s on 8 vCPUs (AMD EPYC 9755).", "tighter LDA relaxations of the phases in our DFT code (95 atoms): 137 s on 8 vCPUs (AMD EPYC 9755).", "LDA single points in our DFT code, with a search for lower electronic states (95 atoms): 164 s on 8 vCPUs (AMD EPYC 9755).", "HSE06 single points in our DFT code, with a search for lower electronic states, 4 runs (95 atoms): 12 to 53 s each on one H100."]}